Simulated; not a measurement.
{"formula": "Nb2RuAu", "space_group": "P4/mmm", "property": "Bader charges", "method": {"name": "r²SCAN, with Bader's analysis of the density", "program": "our DFT code", "known_error": "In our tests on over 100 crystals, our DFT code's and VASP's mean charges of an element differed by 0.01 e in the median, and by about 0.3 e at most, in perchlorates, where our DFT code's match a calculation with all the electrons."}, "notes": ["A Bader charge is not an oxidation state: in a salt it's usually smaller, and in an alloy it also counts how the atoms share the space.", "Our own script averages the atoms' charges, and gives any maximum of the density on a bond between two like atoms of a non-metal or metalloid to those atoms.", "Electrons between the atoms, as in an electride, count as an atom's unless the density has a maximum there.", "The values leave out spin–orbit coupling."], "values": {"mean_charges_e": {"Nb": 1.0, "Ru": -1.07, "Au": -0.94}, "mean_basin_volumes_Å3": {"Nb": 14.1, "Ru": 17.5, "Au": 20.8}}, "structure": {"cell": {"a": 2.913, "c": 7.842}, "sites": [["Nb", "2g", 0, 0, 0.2271], ["Ru", "1c", 0.5, 0.5, 0], ["Au", "1d", 0.5, 0.5, 0.5]], "relaxed_in": "r²SCAN", "starting_structure": "a calculated one from the Alexandria database"}, "ground_state": {"method": "r²SCAN", "program": "our DFT code", "energy_above_hull_meV_per_atom": 69, "magnetic_order": "none"}, "run_times": {"this_property": ["Our DFT code, r²SCAN single point with Bader charges (4 atoms, 3,072 k-points): 20 s on 4 vCPUs (Intel Xeon)."]}}